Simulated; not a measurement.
{"formula": "V3SBr6Cl", "space_group": "Cm", "property": "orbital make-up of the electronic states", "method": {"name": "r²SCAN+U+rVV10 (U = 1 eV on V), with Löwdin's projections of the states", "program": "our DFT code", "known_error": "In our tests on eleven compounds of Cr to Ni, VASP's U, which acts on other orbitals than our DFT code's, gave the d states 1 to 9 points more of the valence edge, in one made the lowest empty state another band's, and moved the d states' centre up by up to 0.4 eV and the anion's p down by up to 0.6 in the five where those were compared, while another choice of orbitals often changes a share by 10 to 60% of itself."}, "notes": ["Our DFT code projects the states on free atoms' orbitals, made orthogonal by Löwdin's method, and our own script averages over energy, so counts and shares are approximate.", "A shell's centre is the mean energy of the middle 80% of its filled states, over all its element's atoms, and its marks are the means around their 10% and 90% points. Its count includes its share of the bonds, so a formally empty shell has one too.", "Energies are from the valence-band top, and states are counted down to −17 eV. A shell may have gaps between its marks, so its centre is a mean and needn't be a level. Weight in a distant band can pull a mark far out, and the centre too.", "The U lowers the filled states of the shell that it acts on and raises the empty ones, so these figures depend on its size.", "The shares of the highest filled and the lowest empty state are means over any states that are degenerate with them. Those within 0.3 eV can differ, since a flatter band nearby can outweigh that state.", "The rest of the states lies in shells that aren't named, such as most elements' outer s, or in no orbital, as between the atoms. Most metals' empty p shells aren't projected on, so their neighbours' counts and shares take in part of that weight.", "These states are calculated without spin–orbit coupling, which would split Br 4p.", "The remaining notes are on the crystal's structure and ground state.", "In our tests on five chlorides and bromides, the gap in r²SCAN with a U was up to 1.5 eV too narrow.", "r²SCAN+U+rVV10 can choose the wrong magnetic order, or give one to a crystal that really has none.", "With a U, an order of the d orbitals can distort a crystal far more than it really does."], "caution": "The crystal's structure or ground state is in some doubt; see the notes after the results.", "structure": {"cell": {"a": 12.725, "b": 7.177, "c": 6.002, "beta": 90.33}, "sites": [["V", "2a", 0, 0, 0], ["V", "4b", 0.2456, 0.2382, 0.9963], ["S", "2a", 0.1634, 0, 0.7924], ["Br", "2a", 0.328, 0, 0.2564], ["Br", "2a", 0.6659, 0, 0.763], ["Br", "4b", 0.0816, 0.2459, 0.2467], ["Br", "4b", 0.4136, 0.2519, 0.7642], ["Cl", "2a", 0.8296, 0, 0.2197]], "relaxed_in": "r²SCAN+U+rVV10 (U = 1 eV on V)", "starting_structure": "a calculated one, made by putting other elements into a structure from the Materials Project or the Crystallography Open Database and relaxing it with the learned potential PET-OMat"}, "values": {"filled_shells": {"V 3d": {"electrons_per_atom": 3.5, "centre_eV": -1.89, "lower_mark_eV": -4.5, "upper_mark_eV": -0.3}, "S 3p": {"electrons_per_atom": 4.6, "centre_eV": -2.26, "lower_mark_eV": -4.1, "upper_mark_eV": -0.7}, "Br 4p": {"electrons_per_atom": 5.4, "centre_eV": -2.48, "lower_mark_eV": -4.1, "upper_mark_eV": -0.8}, "Cl 3p": {"electrons_per_atom": 5.5, "centre_eV": -3.83, "lower_mark_eV": -4.8, "upper_mark_eV": -1.9}}, "shares_within_0.3_eV_of_the_valence_band_top_percent": {"V 3d": 51, "Br 4p": 37, "S 3p": 9, "Cl 3p": 2, "the rest": 1}, "shares_within_0.3_eV_of_the_conduction_band_bottom_percent": {"V 3d": 85, "Br 4p": 10, "S 3p": 3, "Cl 3p": 1, "the rest": 1}, "shares_of_the_highest_filled_state_percent": {"Br 4p": 57, "V 3d": 38, "S 3p": 4, "the rest": 1}, "shares_of_the_lowest_empty_state_percent": {"V 3d": 81, "Br 4p": 11, "S 3p": 6, "the rest": 2}, "other_spins_edge_below_the_valence_band_top_eV": 0.58, "other_spins_edge_above_the_conduction_band_bottom_eV": 1.05, "top_and_bottom_have_opposite_spins": false}, "ground_state": {"method": "r²SCAN+U+rVV10", "program": "our DFT code", "energy_above_hull_meV_per_atom": 32, "magnetic_order": "ferromagnetic", "kind_of_order_is_decided_in_this_method": false}, "notes_on_the_results": {"notes": ["The remaining notes are on the crystal's structure and ground state.", "The crystal's relaxation began in space group P3m1 with 11 atoms in the primitive cell, and didn't keep that symmetry.", "The electrons with a U may settle in several states, and this is the lowest that a search found in this cell."]}, "run_times": {"this_property": ["Our DFT code, r²SCAN+U+rVV10 single point with density of states (22 atoms, 48 k-points, 360-point k-mesh for the density of states, spin-polarised): 9.1 min on 16 vCPUs (Intel Xeon)."]}}